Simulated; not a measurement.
{"formula": "Ru2MnSi", "space_group": "P4/mmm", "property": "plasma frequency and Fermi velocity", "method": {"name": "r²SCAN", "program": "The DFT code and BoltzTraP2 26.3.1", "known_error": "In our tests on 28 metals, its plasma frequencies missed the measured ones by 13% in the median and were mostly too high, most of all in the magnets Fe and FeSn, at 1.7 and 2.6 times the measured."}, "notes": ["BoltzTraP2 interpolated the bands from 357 irreducible k-points. The sums over the Fermi surface are at 300 K, without spin–orbit coupling. The plasma frequency is Drude's, unscreened. All electrons are taken to have one mean free path λ, which isn't calculated. Correlations that make electrons heavier are left out.", "These are the figures of the magnetic order that is given, and can change much with that order.", "The remaining notes are on the crystal's structure and ground state.", "r²SCAN can give a metal moments that are too large, or that the real one lacks, and can choose the wrong order."], "structure": {"cell": {"a": 4.147, "c": 2.957}, "sites": [["Ru", "2e", 0, 0.5, 0.5], ["Mn", "1a", 0, 0, 0], ["Si", "1c", 0.5, 0.5, 0]], "relaxed_in": "r²SCAN", "starting_structure": "a calculated one from the Open Quantum Materials Database"}, "values": {"plasma_frequency_eV": 3.55, "rms_fermi_velocity_1e5_m_per_s": 4.47, "resistivity_times_mean_free_path_1e-16_ohm_m2": 18.5, "lowest_plasma_frequency_eV": 3.5, "highest_plasma_frequency_eV": 3.65, "resistivity_times_mean_free_path_along_best_axis_1e-16_ohm_m2": 15.8, "resistivity_times_mean_free_path_along_worst_axis_1e-16_ohm_m2": 20.1, "spin_polarisation_of_current_percent": 80}, "ground_state": {"method": "r²SCAN", "program": "dft", "energy_above_hull_meV_per_atom": 43, "magnetic_order": "ferromagnetic"}, "notes_on_the_results": {"notes": ["The plasma frequency is 3.50 eV in the ab plane and 3.65 along c, with a root mean square of 3.55.", "The resistivity times λ is 20.1 × 10⁻¹⁶ Ω m² in the ab plane and 15.8 along c, with a harmonic mean of 18.5.", "The mean plasma frequency is 3.37 eV for the majority spin and 1.11 eV for the minority spin, which add in squares. In these sums the two spins have 0.25 and 0.06 states per eV and atom, with root-mean-square velocities of 4.69 and 3.30 × 10⁵ m/s. With one relaxation time, the current's spin polarisation is 80%, in favour of the majority spin.", "The remaining notes are on the crystal's structure and ground state.", "The crystal lies 43 meV per atom above another structure of this formula, one from the Materials Project in space group Fm-3m."]}, "run_times": {"this_property": ["r²SCAN single point with band energies, 3 runs (4 atoms, 4,096 k-points, spin-polarised): from 8 s (bands at 320 k-points) to 13 s (bands at 150 k-points) on 16 vCPUs, summing to 30 s.", "BoltzTraP2, band interpolation and Boltzmann transport, 2 runs (4 atoms): 6 s (7 bands, 150 irreducible k-points) and 8 s (9 bands, 357 irreducible k-points) on 4 vCPUs (AMD EPYC).", "Together these used 8.9 vCPU-minutes."]}}